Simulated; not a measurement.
{"formula": "MnGe3I8", "space_group": "R-3m", "property": "magnetic ordering temperature, exchange couplings and magnons", "method": {"name": "r²SCAN+U+rVV10 (U = 1.7 eV on Mn) fit to collinear orders' energies, with a classical Monte Carlo", "program": "The DFT code and UppASD 6.0.2", "known_error": "On oxides and fluorides with a U it was mostly too low, and came within a quarter of the measured ordering temperature for 7 of 9 in our first test but only 1 of 11 in a second, where it gave 0.1 to 2 times the measured one, and it was far too high for a ferromagnetic iodide."}, "notes": ["The couplings are from the energies of collinear orders, with the relaxed crystal held. 6 runs were made, in cells of up to 24 atoms. The k-meshes have 12 to 15 points.", "The Curie–Weiss temperature is much rougher than an ordering temperature, and can have the wrong sign where couplings compete.", "A coupling's neighbours are the number of such pairs that an atom of its first site has, on average.", "With the same couplings, quantum spins S would have mean-field and Curie–Weiss temperatures (S + 1)/S times as large as these classical ones.", "With a U the couplings and magnons may still be too strong. Classical spins order too low, which can hide that in the temperature.", "The values leave out spin–orbit coupling.", "The remaining notes are on the crystal's structure and ground state.", "In our tests on five chlorides and bromides, the gap in r²SCAN with a U was up to 1.5 eV too narrow.", "r²SCAN+U+rVV10 can choose the wrong magnetic order, or give one to a crystal that really has none."], "structure": {"cell": {"a": 8.416, "c": 20.736}, "sites": [["Mn", "3a", 0, 0, 0], ["Ge", "9e", 0.5, 0, 0], ["I", "6c", 0, 0, 0.2487], ["I", "18h", 0.163, 0.837, 0.0825]], "relaxed_in": "r²SCAN+U+rVV10 (U = 1.7 eV on Mn)", "starting_structure": "a calculated one from the Alexandria database"}, "values": {"neel_temperature_K": null, "mean_field_temperature_K": 2.8, "curie_weiss_temperature_K": -8.2, "model_keeps_the_order": true, "magnon_bandwidth_meV": null, "mean_spins_with_what_they_induce_μB": {"Mn": 5.0}, "chief_couplings": [{"pair": "Mn–Mn", "distance_Å": 8.42, "neighbours": 6, "spins": "67% opposed", "J_meV": -0.19}, {"pair": "Mn–Mn", "distance_Å": 8.45, "neighbours": 6, "spins": "67% opposed", "J_meV": -0.16}]}, "ground_state": {"method": "r²SCAN+U+rVV10", "program": "dft", "energy_above_hull_meV_per_atom": 3, "magnetic_order": "antiferromagnetic"}, "notes_on_the_results": {"notes": ["They are fitted to E = −Σ J e·e over pairs of unit vectors, so a positive J favours parallel spins. There are 2 couplings, out to 8.4 Å, which take in those of longer bonds. The fit misses the energies by 0.01 meV per spin, where those energies span 1.4 meV per spin.", "All of one atom's couplings add up to: Mn +0.71 meV. In such a sum each counts as positive where it favours this order. In the model, parallel spins lie 1.4 meV per spin above this order, with the structure held.", "Cooled in UppASD, the model ends in a spiral or canted state, under 0.01 meV per spin below this order. That gain is only 0.8% of the cooled state's energy. In that state the Mn–Mn pairs at 8.42 Å that are parallel in this order have a mean cosine of +0.71, and the Mn–Mn pairs at 8.42 Å that are opposed in this order have a mean cosine of −0.92. That is so near to this order that it counts as the same.", "In a classical Monte Carlo (UppASD) it orders at 0.90 K, against 2.8 K in mean field. In one direction the order has next to no stiffness, so the Monte Carlo's figure depends much on the shape of the sample that was simulated, and isn't given as a value.", "Since this order isn't stable in the model, it has no magnons.", "The remaining notes are on the crystal's structure and ground state.", "The crystal's relaxation began in space group C2/m with 12 atoms in the primitive cell, and ended within 0.03 Å of the higher symmetry of space group R-3m.", "The spins lie 8.4 Å or more apart and hardly couple, so they would be paramagnetic at all but the lowest temperatures."]}, "run_times": {"this_property": ["r²SCAN+U+rVV10 single point, 6 runs (24 atoms, spin-polarised): from 6 s (12 k-points) to 24 s (15 k-points) on 16 vCPUs, summing to 75 s.", "UppASD, classical Heisenberg Monte Carlo temperature scan with the model's ground state (2 spins and 12 couplings per cell, supercells of some thousands of spins): 21 s on 16 vCPUs (AMD EPYC).", "Together these used 26 vCPU-minutes."]}}